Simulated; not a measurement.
{"formula": "Hf2ON2", "space_group": "P1", "property": "effective masses", "method": {"name": "r²SCAN without spin–orbit coupling or phonons, as the bare bands' conductivity masses, averaged over each edge's carriers at 300 K", "program": "The DFT code and BoltzTraP2 26.3.1", "known_error": "In our tests against HSE06 with spin–orbit coupling, r²SCAN's mean masses were 8% off for the electrons of 12 semiconductors and 13% off for the holes of nine, which were mostly too light."}, "notes": ["A carrier's mass is the harmonic mean over directions.", "The distance to the next band is the least at one k-point, among the states within 0.1 eV of the edge.", "Coordinates of k are in the reciprocal axes of the conventional cell.", "The remaining notes are on the crystal's structure and ground state.", "The gap in r²SCAN is typically 20 to 30% too narrow, by our tests."], "structure": {"cell": {"a": 8.683, "b": 8.696, "c": 8.703, "alpha": 109.38, "beta": 109.34, "gamma": 109.37}, "sites": [["Hf", "1a", 0, 0, 0], ["Hf", "1a", 0.0035, 0.5029, 0.5039], ["Hf", "1a", 0.0386, 0.246, 0.7152], ["Hf", "1a", 0.21, 0.4502, 0.1687], ["Hf", "1a", 0.2332, 0.207, 0.4562], ["Hf", "1a", 0.2642, 0.7167, 0.9691], ["Hf", "1a", 0.2879, 0.9674, 0.7485], ["Hf", "1a", 0.475, 0.1904, 0.22], ["Hf", "1a", 0.4995, 0.4261, 0.9334], ["Hf", "1a", 0.505, 0.9328, 0.4344], ["Hf", "1a", 0.5365, 0.7575, 0.7179], ["Hf", "1a", 0.7178, 0.4742, 0.6843], ["Hf", "1a", 0.7452, 0.2197, 0.9574], ["Hf", "1a", 0.7624, 0.717, 0.4681], ["Hf", "1a", 0.7809, 0.9653, 0.2592], ["Hf", "1a", 0.9566, 0.686, 0.2146], ["O", "1a", 0.1987, 0.9378, 0.9507], ["O", "1a", 0.2172, 0.7242, 0.2087], ["O", "1a", 0.4714, 0.6713, 0.4339], ["O", "1a", 0.4772, 0.4851, 0.6981], ["O", "1a", 0.4902, 0.1814, 0.4843], ["O", "1a", 0.736, 0.9758, 0.001], ["O", "1a", 0.9803, 0.4848, 0.7438], ["O", "1a", 0.9907, 0.4447, 0.2402], ["N", "1a", 0.0108, 0.252, 0.454], ["N", "1a", 0.0243, 0.7604, 0.4989], ["N", "1a", 0.0244, 0.9423, 0.2254], ["N", "1a", 0.2388, 0.1707, 0.6915], ["N", "1a", 0.2699, 0.2654, 0.2423], ["N", "1a", 0.2894, 0.7023, 0.7342], ["N", "1a", 0.2945, 0.4906, 0.9791], ["N", "1a", 0.5153, 0.9892, 0.6949], ["N", "1a", 0.5183, 0.9548, 0.1928], ["N", "1a", 0.5222, 0.2261, 0.0124], ["N", "1a", 0.702, 0.6805, 0.1949], ["N", "1a", 0.7207, 0.4415, 0.4269], ["N", "1a", 0.7636, 0.4537, 0.9298], ["N", "1a", 0.7805, 0.9877, 0.5145], ["N", "1a", 0.7932, 0.7495, 0.7421], ["N", "1a", 0.9756, 0.2032, 0.9241]], "relaxed_in": "r²SCAN", "starting_structure": "a calculated one from the Materials Project"}, "values": {"electron_mass_mₑ": 0.66, "electron_masses_by_direction_mₑ": {"at 21° from [110]": 0.64, "at 15° from [101]": 0.66, "at 5° from [1−1−1]": 0.69}, "electron_density_of_states_mass_mₑ": 0.66, "effective_density_of_conduction_states_at_300_K_per_cm3": 1.3e+19, "conduction_bottom_at": "Γ", "distance_to_the_next_conduction_band_eV": 0.67, "hole_mass_mₑ": 2.8, "hole_masses_by_direction_mₑ": {"at 3° from [101]": 1.4, "at 6° from the normal to the ac plane": 4.6, "at 5° from [10−1]": 8.0}, "hole_density_of_states_mass_mₑ": 5.3, "effective_density_of_valence_states_at_300_K_per_cm3": 3.1e+20, "valence_top_at": "near k = (−0.25, 0.28, 0.25)", "distance_to_the_next_valence_band_eV": 0.05}, "ground_state": {"method": "r²SCAN", "program": "dft", "energy_above_hull_meV_per_atom": 0, "magnetic_order": "none"}, "run_times": {"this_property": ["r²SCAN single point with band energies, 6 runs (40 atoms, 3×3×3 k-mesh): from 22 s (bands at 1 k-point) to 4.8 min (bands at 320 k-points) on 16 vCPUs (AMD EPYC), summing to 15 min.", "BoltzTraP2, band interpolation and Boltzmann transport (40 atoms, 6 bands, 568 irreducible k-points): 5 s on 4 vCPUs (Intel Xeon).", "Together these used 4.1 vCPU-hours."]}}